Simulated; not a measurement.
{"material": "TiSb₂ on GaN(0001)", "family": "contacts to nitride semiconductors", "design": {"semiconductor": "GaN", "face": "(0001)", "contact": "TiSb2"}, "name": "TiSb₂ on GaN(0001)", "semiconductor": "GaN", "semiconductor_face": "(0001)", "contact": "TiSb2", "contact_structure": "relaxed from COD 8100156", "contact_space_group": "I4/mcm", "spin": "none, so any magnetic order is left out", "terminating_element": null, "segregated_element": null, "method": "Periodic cells of alternating semiconductor and contact, each with two interfaces and its own orientation of the contact, which takes the strain. The learned potential PET-MAD chose each cell's endings and arrangement. Our DFT code then relaxed all but the semiconductor's middle in r²SCAN (PAW, 480 eV). A barrier joins r²SCAN's Fermi level to the bulk's HSE06 band edges through the electrostatic potential in that middle, with spin–orbit coupling in the valence edge. It is the named face's, and the interface energy is the mean of that face's and the opposite one's. The interface energy is against the bulk semiconductor and the strained contact, whose strain energy is the learned potential's, at the chemical potentials given, which are in the middle of any range that is left free, and against the pure element for any added atoms. That with no reservoir has each cell at the potentials that favour it least, of those that the two crystals allow. A relaxation has settled once its forces are under 0.12 eV/Å and the next step promises under 0.03 eV, or once they are under 0.35 eV/Å and two steps have gained under 0.03 eV.", "check_against_measurements": {"summary": "This method failed its comparison with measurements on such contacts. Against published electron barriers of 13 contacts on GaN and AlN, it was 1.16 eV off (root mean square), though studies of n-type and p-type layers differ by more than that among themselves. Within one study, the difference between two contacts was 1.00 eV off, which is worse than the 0.42 eV of predicting none. AlGaN₂, BN, most compounds and interface energies are unchecked. That comparison came before the search was made to favour stoichiometric faces, and a rerun of most of its cases was still worse than predicting none. The calculated gaps of GaN and AlN are 3.15 and 5.61 eV, against a measured 3.43 (Liu et al., MRS Proceedings) and 6.02 (Physical Review B 82, 075208, 2010). So these values are this method's, and aren't known to be a real contact's.", "properties": {}}, "notes": ["on this polar face the barrier is rough, as the potential's slope in the semiconductor's middle is followed in a straight line to the face", "every interface is clean and at 0 K; the search lets the outer 3 to 4 Å of each crystal mix, which for a reactive metal can take up most or all of the contact, as that may be only 11 Å thick", "the search is short and can miss the lowest arrangement, and the barriers have no image lowering or band bending", "the k-mesh is shifted to leave out the zone's centre, so states at a band's very edge aren't sampled; a negative barrier means that the Fermi level lies in the band, and its size is rough", "VASP supplied the band edges' small steps from the k-mesh to the true extrema, and the spin–orbit shift", "in choosing the cells, any more or less N than a stoichiometric face has was priced at whichever end of the semiconductor's range of chemical potentials favours it least", "the search could add or remove outer atoms, so the element that meets the contact needn't be the one that usually ends this face"], "caution": "Some of these results are doubtful; see the notes after them.", "electron_barrier_eV": 0.64, "hole_barrier_eV": 2.51, "hse06_band_gap_eV": 3.15, "interface_energy_J_per_m2": 1.1, "interface_energy_with_no_reservoir_J_per_m2": 1.65, "values_are": "means over the cells", "cells_without_a_result": 0, "barrier_standard_error_eV": 0.29, "barrier_standard_error_is": "from these cells' scatter", "chemical_potentials_against_the_elements_eV": {"Ga": -0.65, "N": -0.65, "Ti": -0.63, "Sb": -0.32}, "cells": [{"contact_face": "(112)", "contact_strains_percent": [1.0, -0.5], "area_angstrom2": 52.8, "formula": "Ga53N54Sb22Ti14", "electron_barrier_eV": 1.03, "hole_barrier_eV": 2.13, "interface_energy_J_per_m2": 1.27, "rough_electron_barrier_at_the_opposite_face_eV": 0.89, "k_mesh": [6, 4, 1], "largest_force_eV_per_angstrom": 0.095, "relaxation_settled": true, "thickest_mixed_layer_angstrom": 0.4, "contact_atoms": 36, "contact_atoms_over_3.6_angstrom_from_the_semiconductors": 25, "structure_from_the_learned_potential": {"lattice_angstrom": [[0.0, 5.523, 0.0], [-9.565, 0.0, 0.0], [3.079, 2.467, 38.691]], "species": ["Sb", "Ti", "Ti", "Sb", "Sb", "Sb", "Sb", "Ti", "Ti", "Sb", "Sb", "Ti", "N", "N", "N", "N", "N", "N", "Ga", "Ga", "Ga", "Ga", "Ga", "Ga", "N", "N", "N", "N", "N", "N", "Ga", "Ga", "Ga", "Ga", "Ga", "Ga", "N", "N", "N", "N", "N", "N", "Ga", "Ga", "Ga", "Ga", "Ga", "Ga", "N", "N", "N", "N", "N", "N", "Ga", "Ga", "Ga", "Ga", "Ga", "Ga", "N", "N", "N", "N", "N", "N", "Ga", "Ga", "Ga", "Ga", "Ga", "Ga", "N", "N", "N", "N", "N", "N", "Ga", "Ga", "Ga", "Ga", "Ga", "Ga", "N", "N", "N", "N", "N", "N", "Ga", "Ga", "Ga", "Ga", "Ga", "Ga", "Ga", "Ga", "N", "N", "N", "N", "Ga", "Ga", "N", "Ga", "Ga", "N", "N", "Ti", "N", "N", "N", "Ga", "Ga", "Ga", "Ga", "N", "N", "Ga", "Sb", "Ti", "Ti", "Sb", "Sb", "Sb", "Sb", "Sb", "Ti", "Ti", "Sb", "Sb", "Sb", "Sb", "Ti", "Ti", "Sb", "Sb", "Sb", "Sb", "Ti", "Ti", "Sb"], "cartesian_positions_angstrom": [[-9.562, 2.858, -16.029], [-7.131, 1.25, -15.453], [-2.431, 1.254, -15.447], [-3.319, 4.006, -15.291], [-6.243, 4.004, -15.293], [-9.561, 5.434, -14.602], [-4.784, 0.923, -13.687], [-2.41, 5.467, -12.695], [-7.153, 5.467, -12.697], [-1.646, 2.807, -12.724], [-7.911, 2.803, -12.72], [-4.773, 3.389, -12.669], [-3.126, 5.516, -10.795], [-6.431, 5.516, -10.796], [-4.778, 2.82, -10.775], [0.003, 5.505, -10.72], [-7.996, 2.732, -10.559], [-1.561, 2.732, -10.561], [-3.196, 1.84, -10.085], [-4.778, 4.674, -10.089], [-6.361, 1.84, -10.084], [-8.034, 4.598, -10.003], [-1.522, 4.597, -10.003], [-9.561, 1.744, -9.993], [-4.779, 4.62, -8.156], [-3.202, 1.839, -8.136], [-6.359, 1.838, -8.136], [-7.963, 4.605, -8.073], [-1.597, 4.604, -8.073], [-9.562, 1.829, -8.049], [-4.78, 2.772, -7.479], [-7.961, 2.754, -7.454], [-1.598, 2.753, -7.454], [-6.369, 0.008, -7.459], [-3.19, 0.008, -7.46], [0.002, 5.518, -7.419], [-6.371, 0.004, -5.517], [-7.963, 2.757, -5.509], [-3.193, 0.002, -5.518], [-4.78, 2.769, -5.531], [0.002, -0.005, -5.486], [-1.601, 2.759, -5.509], [-7.964, 4.599, -4.862], [0.001, 1.843, -4.863], [-4.782, 4.604, -4.864], [-6.37, 1.844, -4.865], [-1.597, 4.6, -4.862], [-3.191, 1.842, -4.865], [-7.971, 4.602, -2.917], [0.0, 1.841, -2.917], [-4.783, 4.602, -2.917], [-6.377, 1.841, -2.917], [-1.594, 4.602, -2.917], [-3.188, 1.841, -2.917], [-6.377, 0.0, -2.277], [-7.971, 2.761, -2.277], [-3.188, 0.0, -2.277], [-4.783, 2.761, -2.277], [0.0, 0.0, -2.277], [-1.594, 2.761, -2.277], [-6.377, 0.0, -0.32], [-7.971, 2.761, -0.32], [-3.188, 0.0, -0.32], [-4.783, 2.761, -0.32], [0.0, 0.0, -0.32], [-1.594, 2.761, -0.32], [-7.971, 4.602, 0.32], [0.0, 1.841, 0.32], [-4.783, 4.602, 0.32], [-6.377, 1.841, 0.32], [-1.594, 4.602, 0.32], [-3.188, 1.841, 0.32], [-7.971, 4.602, 2.277], [0.0, 1.841, 2.277], [-4.783, 4.602, 2.277], [-6.377, 1.841, 2.277], [-1.594, 4.602, 2.277], [-3.188, 1.841, 2.277], [-6.377, 0.0, 2.917], [-7.971, 2.761, 2.917], [-3.188, 0.0, 2.917], [-4.783, 2.761, 2.917], [0.0, 0.0, 2.917], [-1.594, 2.761, 2.917], [-6.376, -0.002, 4.874], [-7.971, 2.764, 4.881], [-3.194, -0.002, 4.876], [-4.783, 2.763, 4.882], [-0.002, -0.002, 4.876], [-1.6, 2.761, 4.878], [-7.967, 4.61, 5.504], [-0.004, 1.841, 5.493], [-4.784, 4.606, 5.516], [-6.376, 1.835, 5.498], [-1.6, 4.605, 5.498], [-3.192, 1.834, 5.507], [-1.605, 2.768, 8.058], [-4.793, 2.762, 8.074], [-6.381, 1.832, 7.458], [-7.967, 4.614, 7.473], [-3.194, 1.825, 7.474], [-1.597, 4.602, 7.46], [-7.966, 2.767, 8.039], [-9.572, 5.514, 8.083], [-0.006, 1.837, 7.459], [-6.378, 0.009, 8.144], [-3.185, -0.021, 8.132], [-4.792, 4.61, 7.484], [-7.983, 2.762, 9.997], [-9.567, 1.874, 10.616], [-6.386, 0.019, 10.13], [-9.573, 5.558, 10.057], [-3.172, -0.032, 10.105], [-4.8, 4.574, 10.809], [-7.97, 4.598, 10.824], [-1.588, 4.576, 10.952], [-6.37, 1.871, 10.75], [-1.604, 2.761, 10.029], [-4.798, 2.755, 10.016], [-3.225, 1.835, 10.62], [-6.455, 3.298, 13.136], [0.372, 4.373, 13.338], [-3.83, 4.383, 13.455], [-3.191, 1.619, 13.306], [-0.253, 1.618, 13.361], [-1.688, 4.306, 15.208], [-7.919, 5.579, 15.69], [-5.044, 5.565, 15.739], [0.682, 2.817, 15.838], [-4.069, 2.803, 15.839], [-1.694, 6.778, 16.638], [-6.479, 2.843, 17.423], [-3.162, 4.033, 18.349], [-0.229, 4.031, 18.348], [0.701, 1.27, 18.286], [-4.098, 1.272, 18.294], [-6.484, 5.276, 19.002], [-1.697, 1.289, 20.041], [-7.917, 2.534, 20.762], [-5.049, 2.533, 20.762], [-4.122, 5.287, 20.82], [0.72, 5.29, 20.823], [-1.698, 3.776, 21.509]]}, "structure_relaxed_in_r2scan": {"lattice_angstrom": [[0.0, 5.523, 0.0], [-9.565, 0.0, 0.0], [3.138, 2.258, 38.502]], "species": ["Sb", "Ti", "Ti", "Sb", "Sb", "Sb", "Sb", "Ti", "Ti", "Sb", "Sb", "Ti", "N", "N", "N", "N", "N", "N", "Ga", "Ga", "Ga", "Ga", "Ga", "Ga", "N", "N", "N", "N", "N", "N", "Ga", "Ga", "Ga", "Ga", "Ga", "Ga", "N", "N", "N", "N", "N", "N", "Ga", "Ga", "Ga", "Ga", "Ga", "Ga", "N", "N", "N", "N", "N", "N", "Ga", "Ga", "Ga", "Ga", "Ga", "Ga", "N", "N", "N", "N", "N", "N", "Ga", "Ga", "Ga", "Ga", "Ga", "Ga", "N", "N", "N", "N", "N", "N", "Ga", "Ga", "Ga", "Ga", "Ga", "Ga", "N", "N", "N", "N", "N", "N", "Ga", "Ga", "Ga", "Ga", "Ga", "Ga", "Ga", "Ga", "N", "N", "N", "N", "Ga", "Ga", "N", "Ga", "Ga", "N", "N", "Ti", "N", "N", "N", "Ga", "Ga", "Ga", "Ga", "N", "N", "Ga", "Sb", "Ti", "Ti", "Sb", "Sb", "Sb", "Sb", "Sb", "Ti", "Ti", "Sb", "Sb", "Sb", "Sb", "Ti", "Ti", "Sb", "Sb", "Sb", "Sb", "Ti", "Ti", "Sb"], "cartesian_positions_angstrom": [[-9.557, 3.007, -15.92], [-7.141, 1.456, -15.338], [-2.411, 1.456, -15.334], [-3.334, 4.222, -15.203], [-6.216, 4.219, -15.205], [-9.558, 5.555, -14.502], [-4.777, 1.356, -13.602], [-2.446, 5.532, -12.782], [-7.098, 5.528, -12.78], [-1.478, 2.889, -12.769], [-8.076, 2.887, -12.774], [-4.777, 3.922, -12.51], [-3.176, 5.502, -10.817], [-6.388, 5.503, -10.816], [-4.781, 2.886, -10.719], [-0.002, 5.503, -10.684], [-7.99, 2.727, -10.61], [-1.573, 2.728, -10.608], [-3.223, 1.857, -10.119], [-4.782, 4.689, -9.968], [-6.34, 1.858, -10.119], [-8.014, 4.606, -10.046], [-1.552, 4.606, -10.043], [-9.564, 1.749, -10.014], [-4.782, 4.626, -8.066], [-3.2, 1.835, -8.14], [-6.364, 1.836, -8.14], [-7.958, 4.6, -8.087], [-1.607, 4.6, -8.085], [-9.565, 1.834, -8.06], [-4.782, 2.755, -7.474], [-7.962, 2.755, -7.47], [-1.602, 2.754, -7.469], [-6.388, 0.016, -7.445], [-3.177, 0.016, -7.444], [0.0, 5.511, -7.452], [-6.377, 0.004, -5.502], [-7.965, 2.757, -5.512], [-3.188, 0.004, -5.501], [-4.782, 2.763, -5.52], [0.0, -0.008, -5.5], [-1.6, 2.757, -5.512], [-7.971, 4.598, -4.868], [0.0, 1.839, -4.874], [-4.783, 4.604, -4.869], [-6.375, 1.845, -4.865], [-1.594, 4.598, -4.868], [-3.19, 1.845, -4.865], [-7.971, 4.602, -2.917], [0.0, 1.841, -2.917], [-4.783, 4.602, -2.917], [-6.377, 1.841, -2.917], [-1.594, 4.602, -2.917], [-3.188, 1.841, -2.917], [-6.377, 0.0, -2.277], [-7.971, 2.761, -2.277], [-3.188, 0.0, -2.277], [-4.783, 2.761, -2.277], [0.0, 0.0, -2.277], [-1.594, 2.761, -2.277], [-6.377, 0.0, -0.32], [-7.971, 2.761, -0.32], [-3.188, 0.0, -0.32], [-4.783, 2.761, -0.32], [0.0, 0.0, -0.32], [-1.594, 2.761, -0.32], [-7.971, 4.602, 0.32], [0.0, 1.841, 0.32], [-4.783, 4.602, 0.32], [-6.377, 1.841, 0.32], [-1.594, 4.602, 0.32], [-3.188, 1.841, 0.32], [-7.971, 4.602, 2.277], [0.0, 1.841, 2.277], [-4.783, 4.602, 2.277], [-6.377, 1.841, 2.277], [-1.594, 4.602, 2.277], [-3.188, 1.841, 2.277], [-6.377, 0.0, 2.917], [-7.971, 2.761, 2.917], [-3.188, 0.0, 2.917], [-4.783, 2.761, 2.917], [0.0, 0.0, 2.917], [-1.594, 2.761, 2.917], [-6.376, 0.001, 4.868], [-7.968, 2.766, 4.874], [-3.194, -0.0, 4.869], [-4.785, 2.765, 4.876], [0.002, 0.001, 4.869], [-1.598, 2.762, 4.868], [-7.966, 4.612, 5.512], [-0.002, 1.844, 5.494], [-4.788, 4.608, 5.521], [-6.375, 1.836, 5.51], [-1.598, 4.607, 5.497], [-3.193, 1.838, 5.507], [-1.604, 2.774, 8.056], [-4.787, 2.766, 8.088], [-6.377, 1.83, 7.466], [-7.964, 4.619, 7.473], [-3.191, 1.834, 7.46], [-1.595, 4.608, 7.446], [-7.963, 2.771, 8.054], [-9.574, 5.521, 8.089], [-0.002, 1.847, 7.446], [-6.377, 0.004, 8.17], [-3.182, -0.013, 8.129], [-4.792, 4.613, 7.478], [-7.982, 2.761, 10.004], [-9.564, 1.876, 10.611], [-6.383, 0.007, 10.154], [-9.585, 5.576, 10.04], [-3.165, -0.024, 10.074], [-4.765, 4.589, 10.84], [-8.001, 4.611, 10.875], [-1.588, 4.574, 10.98], [-6.359, 1.872, 10.752], [-1.587, 2.752, 10.016], [-4.784, 2.764, 10.021], [-3.209, 1.832, 10.632], [-6.374, 3.197, 13.166], [0.494, 4.206, 13.383], [-3.768, 4.191, 13.462], [-3.101, 1.45, 13.312], [-0.162, 1.464, 13.362], [-1.62, 4.175, 15.225], [-7.847, 5.461, 15.733], [-4.986, 5.463, 15.74], [0.766, 2.692, 15.83], [-4.026, 2.702, 15.817], [-1.628, 6.699, 16.574], [-6.411, 2.721, 17.474], [-3.076, 3.957, 18.306], [-0.186, 3.956, 18.315], [0.75, 1.183, 18.263], [-4.018, 1.186, 18.266], [-6.417, 5.189, 18.977], [-1.634, 1.21, 20.018], [-7.85, 2.474, 20.737], [-4.986, 2.472, 20.729], [-4.038, 5.225, 20.756], [0.769, 5.224, 20.758], [-1.635, 3.706, 21.454]]}}, {"contact_face": "(101)", "contact_strains_percent": [4.7, -0.8], "area_angstrom2": 61.6, "formula": "Ga62N63Sb23Ti15", "electron_barrier_eV": 0.81, "hole_barrier_eV": 2.34, "interface_energy_J_per_m2": 1.24, "rough_electron_barrier_at_the_opposite_face_eV": 0.55, "k_mesh": [6, 2, 1], "largest_force_eV_per_angstrom": 0.099, "relaxation_settled": true, "thickest_mixed_layer_angstrom": 0.1, "contact_atoms": 38, "contact_atoms_over_3.6_angstrom_from_the_semiconductors": 25, "structure_from_the_learned_potential": {"lattice_angstrom": [[0.0, 5.523, 0.0], [-11.159, -2.761, 0.0], [-2.06, -0.272, 37.032]], "species": ["Sb", "Sb", "Ti", "Ti", "Sb", "Sb", "Sb", "Sb", "Sb", "Ti", "Ti", "Ti", "Ti", "N", "N", "N", "N", "N", "N", "N", "Ga", "Ga", "Ga", "Ga", "Ga", "Ga", "Ga", "N", "N", "N", "N", "N", "N", "N", "Ga", "Ga", "Ga", "Ga", "Ga", "Ga", "Ga", "N", "N", "N", "N", "N", "N", "N", "Ga", "Ga", "Ga", "Ga", "Ga", "Ga", "Ga", "N", "N", "N", "N", "N", "N", "N", "Ga", "Ga", "Ga", "Ga", "Ga", "Ga", "Ga", "N", "N", "N", "N", "N", "N", "N", "Ga", "Ga", "Ga", "Ga", "Ga", "Ga", "Ga", "N", "N", "N", "N", "N", "N", "N", "Ga", "Ga", "Ga", "Ga", "Ga", "Ga", "Ga", "N", "N", "N", "N", "N", "N", "N", "Ga", "Ga", "Ga", "Ga", "Ga", "Ga", "Ga", "N", "N", "N", "Ga", "N", "N", "N", "N", "Ga", "Ga", "Ga", "Ga", "Ga", "Ga", "N", "N", "N", "N", "N", "N", "Ga", "Ga", "Ga", "Ti", "Ga", "Ga", "Ga", "N", "Sb", "Sb", "Ti", "Ti", "Sb", "Sb", "Sb", "Sb", "Ti", "Ti", "Sb", "Sb", "Sb", "Sb", "Ti", "Ti", "Sb", "Sb", "Sb", "Sb", "Ti", "Ti", "Sb", "Sb"], "cartesian_positions_angstrom": [[-10.432, -1.624, -15.541], [-4.956, 2.627, -14.821], [-4.027, -0.192, -14.947], [-9.568, 1.2, -15.018], [-6.961, -0.098, -14.417], [-1.565, 3.844, -14.518], [-2.245, 1.214, -13.35], [-8.178, 2.733, -13.036], [-10.11, -0.245, -12.746], [-11.033, 2.674, -12.755], [-4.852, 0.938, -12.417], [-5.892, 3.87, -12.373], [-3.136, 3.819, -12.148], [-4.754, 2.754, -10.899], [-6.24, -0.058, -10.833], [-11.152, -2.738, -10.745], [-7.908, 2.764, -10.686], [-3.251, -0.078, -10.734], [-1.705, 2.874, -10.69], [-9.545, 0.032, -10.633], [-7.944, -0.897, -10.096], [-0.076, 1.904, -10.097], [-3.149, 1.785, -10.052], [-6.373, 1.78, -10.071], [-9.541, 1.881, -10.058], [-4.767, -0.94, -9.896], [-1.55, 4.65, -9.988], [-7.952, -0.908, -8.146], [-6.358, 1.816, -8.146], [-3.203, 1.819, -8.125], [-0.016, 1.858, -8.139], [-9.56, 1.864, -8.12], [-4.783, -0.954, -8.026], [-1.587, 4.63, -8.076], [-9.568, 0.011, -7.487], [-7.96, 2.771, -7.479], [-1.597, 2.767, -7.461], [-4.782, 2.719, -7.426], [-6.392, -0.006, -7.428], [-3.177, 0.0, -7.414], [-11.143, -2.731, -7.448], [-9.564, 0.001, -5.538], [-6.38, 0.001, -5.506], [-7.963, 2.763, -5.536], [-3.188, 0.001, -5.496], [-4.783, 2.751, -5.504], [0.007, 0.007, -5.514], [-1.597, 2.762, -5.523], [0.004, 1.847, -4.862], [-7.978, -0.922, -4.862], [-9.559, 1.841, -4.868], [-4.784, -0.924, -4.854], [-6.382, 1.841, -4.852], [-1.584, 4.602, -4.858], [-3.182, 1.843, -4.849], [0.0, 1.841, -2.917], [-7.971, -0.92, -2.917], [-9.565, 1.841, -2.917], [-4.783, -0.92, -2.917], [-6.377, 1.841, -2.917], [-1.594, 4.602, -2.917], [-3.188, 1.841, -2.917], [-9.565, 0.0, -2.277], [-6.377, 0.0, -2.277], [-7.971, 2.761, -2.277], [-3.188, 0.0, -2.277], [-4.783, 2.761, -2.277], [0.0, 0.0, -2.277], [-1.594, 2.761, -2.277], [-9.565, 0.0, -0.32], [-6.377, 0.0, -0.32], [-7.971, 2.761, -0.32], [-3.188, 0.0, -0.32], [-4.783, 2.761, -0.32], [0.0, 0.0, -0.32], [-1.594, 2.761, -0.32], [0.0, 1.841, 0.32], [-7.971, -0.92, 0.32], [-9.565, 1.841, 0.32], [-4.783, -0.92, 0.32], [-6.377, 1.841, 0.32], [-1.594, 4.602, 0.32], [-3.188, 1.841, 0.32], [0.0, 1.841, 2.277], [-7.971, -0.92, 2.277], [-9.565, 1.841, 2.277], [-4.783, -0.92, 2.277], [-6.377, 1.841, 2.277], [-1.594, 4.602, 2.277], [-3.188, 1.841, 2.277], [-9.565, 0.0, 2.917], [-6.377, 0.0, 2.917], [-7.971, 2.761, 2.917], [-3.188, 0.0, 2.917], [-4.783, 2.761, 2.917], [0.0, 0.0, 2.917], [-1.594, 2.761, 2.917], [-9.563, -0.004, 4.876], [-6.376, -0.001, 4.886], [-7.968, 2.762, 4.891], [-3.197, -0.001, 4.879], [-4.787, 2.764, 4.879], [0.0, -0.0, 4.871], [-1.597, 2.76, 4.882], [0.002, 1.838, 5.492], [-7.969, -0.914, 5.507], [-9.57, 1.836, 5.485], [-4.784, -0.924, 5.515], [-6.369, 1.838, 5.506], [-1.597, 4.609, 5.49], [-3.198, 1.84, 5.503], [-1.588, 4.623, 7.447], [-9.575, 1.826, 7.447], [0.007, 1.835, 7.46], [-6.368, 0.002, 8.116], [-3.209, 1.842, 7.466], [-4.79, -0.928, 7.493], [-6.369, 1.833, 7.485], [-7.973, -0.912, 7.496], [-1.602, 2.777, 8.035], [-7.98, 2.746, 8.03], [0.004, 5.52, 8.079], [-9.583, 0.003, 8.086], [-3.182, -0.002, 8.096], [-4.786, 2.761, 8.129], [-1.605, 2.788, 9.94], [-8.007, 2.719, 9.974], [-3.185, -0.01, 10.042], [-11.06, 2.767, 10.065], [-9.59, 0.012, 10.127], [-4.803, 2.761, 10.138], [-0.104, 1.848, 10.696], [-7.985, -0.953, 10.644], [-3.162, 1.835, 10.67], [-9.553, 1.859, 10.829], [-6.393, 1.86, 10.81], [-1.608, 4.575, 10.857], [-4.73, -0.914, 10.764], [-6.372, -0.008, 10.154], [-1.83, 1.842, 12.942], [-7.724, 3.161, 12.989], [-6.821, 0.462, 13.421], [-1.122, 4.63, 13.523], [-4.188, 4.626, 13.578], [-9.708, 0.641, 13.74], [-4.895, 2.099, 14.898], [-10.434, -1.972, 15.088], [-2.374, 0.655, 15.551], [-7.883, 2.082, 15.626], [-7.095, -0.652, 16.042], [-1.519, 3.44, 16.03], [-10.017, 0.778, 17.332], [-4.469, -0.599, 17.288], [-3.614, 2.173, 17.635], [-9.177, 3.548, 17.755], [-1.012, 0.655, 18.13], [-6.655, 2.081, 18.247], [-1.746, 3.669, 19.412], [-7.368, -0.458, 19.529], [-4.797, 3.583, 19.894], [-10.351, -0.519, 19.94], [-3.992, 0.825, 20.243], [-9.522, 2.261, 20.464]]}, "structure_relaxed_in_r2scan": {"lattice_angstrom": [[0.0, 5.523, 0.0], [-11.159, -2.761, 0.0], [-2.099, -0.309, 37.011]], "species": ["Sb", "Sb", "Ti", "Ti", "Sb", "Sb", "Sb", "Sb", "Sb", "Ti", "Ti", "Ti", "Ti", "N", "N", "N", "N", "N", "N", "N", "Ga", "Ga", "Ga", "Ga", "Ga", "Ga", "Ga", "N", "N", "N", "N", "N", "N", "N", "Ga", "Ga", "Ga", "Ga", "Ga", "Ga", "Ga", "N", "N", "N", "N", "N", "N", "N", "Ga", "Ga", "Ga", "Ga", "Ga", "Ga", "Ga", "N", "N", "N", "N", "N", "N", "N", "Ga", "Ga", "Ga", "Ga", "Ga", "Ga", "Ga", "N", "N", "N", "N", "N", "N", "N", "Ga", "Ga", "Ga", "Ga", "Ga", "Ga", "Ga", "N", "N", "N", "N", "N", "N", "N", "Ga", "Ga", "Ga", "Ga", "Ga", "Ga", "Ga", "N", "N", "N", "N", "N", "N", "N", "Ga", "Ga", "Ga", "Ga", "Ga", "Ga", "Ga", "N", "N", "N", "Ga", "N", "N", "N", "N", "Ga", "Ga", "Ga", "Ga", "Ga", "Ga", "N", "N", "N", "N", "N", "N", "Ga", "Ga", "Ga", "Ti", "Ga", "Ga", "Ga", "N", "Sb", "Sb", "Ti", "Ti", "Sb", "Sb", "Sb", "Sb", "Ti", "Ti", "Sb", "Sb", "Sb", "Sb", "Ti", "Ti", "Sb", "Sb", "Sb", "Sb", "Ti", "Ti", "Sb", "Sb"], "cartesian_positions_angstrom": [[-10.456, -1.547, -15.543], [-4.91, 2.735, -14.932], [-4.027, -0.1, -14.952], [-9.605, 1.251, -15.03], [-7.038, -0.148, -14.468], [-1.548, 3.952, -14.531], [-2.241, 1.31, -13.35], [-8.053, 2.671, -13.222], [-10.113, -0.209, -12.742], [-11.026, 2.754, -12.764], [-4.9, 1.111, -12.491], [-5.874, 3.939, -12.356], [-3.243, 3.918, -12.24], [-4.785, 2.764, -10.854], [-6.255, -0.052, -10.821], [-11.143, -2.744, -10.74], [-7.915, 2.776, -10.646], [-3.246, -0.073, -10.714], [-1.679, 2.835, -10.626], [-9.548, 0.037, -10.623], [-7.954, -0.908, -10.101], [-0.065, 1.889, -10.088], [-3.158, 1.8, -10.074], [-6.394, 1.796, -10.072], [-9.529, 1.892, -10.064], [-4.768, -0.924, -9.908], [-1.549, 4.628, -10.027], [-7.957, -0.901, -8.12], [-6.358, 1.813, -8.114], [-3.212, 1.82, -8.108], [-0.011, 1.852, -8.113], [-9.569, 1.862, -8.1], [-4.785, -0.951, -8.018], [-1.59, 4.632, -8.073], [-9.569, 0.012, -7.49], [-7.963, 2.771, -7.495], [-1.603, 2.769, -7.486], [-4.785, 2.721, -7.429], [-6.392, -0.006, -7.429], [-3.178, 0.001, -7.427], [-11.151, -2.738, -7.453], [-9.566, 0.002, -5.523], [-6.38, 0.0, -5.49], [-7.965, 2.764, -5.529], [-3.188, -0.0, -5.488], [-4.784, 2.754, -5.49], [0.004, 0.006, -5.501], [-1.6, 2.763, -5.521], [-0.001, 1.848, -4.875], [-7.98, -0.923, -4.872], [-9.56, 1.842, -4.878], [-4.784, -0.923, -4.863], [-6.384, 1.842, -4.863], [-1.588, 4.6, -4.87], [-3.183, 1.842, -4.862], [0.0, 1.841, -2.917], [-7.971, -0.92, -2.917], [-9.565, 1.841, -2.917], [-4.783, -0.92, -2.917], [-6.377, 1.841, -2.917], [-1.594, 4.602, -2.917], [-3.188, 1.841, -2.917], [-9.565, 0.0, -2.277], [-6.377, 0.0, -2.277], [-7.971, 2.761, -2.277], [-3.188, 0.0, -2.277], [-4.783, 2.761, -2.277], [0.0, 0.0, -2.277], [-1.594, 2.761, -2.277], [-9.565, 0.0, -0.32], [-6.377, 0.0, -0.32], [-7.971, 2.761, -0.32], [-3.188, 0.0, -0.32], [-4.783, 2.761, -0.32], [0.0, 0.0, -0.32], [-1.594, 2.761, -0.32], [0.0, 1.841, 0.32], [-7.971, -0.92, 0.32], [-9.565, 1.841, 0.32], [-4.783, -0.92, 0.32], [-6.377, 1.841, 0.32], [-1.594, 4.602, 0.32], [-3.188, 1.841, 0.32], [0.0, 1.841, 2.277], [-7.971, -0.92, 2.277], [-9.565, 1.841, 2.277], [-4.783, -0.92, 2.277], [-6.377, 1.841, 2.277], [-1.594, 4.602, 2.277], [-3.188, 1.841, 2.277], [-9.565, 0.0, 2.917], [-6.377, 0.0, 2.917], [-7.971, 2.761, 2.917], [-3.188, 0.0, 2.917], [-4.783, 2.761, 2.917], [0.0, 0.0, 2.917], [-1.594, 2.761, 2.917], [-9.56, -0.005, 4.865], [-6.375, -0.003, 4.873], [-7.968, 2.762, 4.877], [-3.191, -0.001, 4.868], [-4.782, 2.76, 4.864], [0.006, 0.002, 4.861], [-1.592, 2.76, 4.872], [0.007, 1.839, 5.506], [-7.968, -0.916, 5.517], [-9.567, 1.834, 5.496], [-4.78, -0.928, 5.516], [-6.367, 1.837, 5.509], [-1.59, 4.61, 5.496], [-3.194, 1.84, 5.511], [-1.577, 4.625, 7.437], [-9.569, 1.823, 7.443], [0.013, 1.835, 7.46], [-6.354, -0.003, 8.116], [-3.2, 1.843, 7.458], [-4.777, -0.935, 7.468], [-6.362, 1.831, 7.462], [-7.971, -0.915, 7.484], [-1.594, 2.78, 8.057], [-7.969, 2.74, 8.05], [0.013, 5.52, 8.103], [-9.575, 0.001, 8.118], [-3.175, -0.005, 8.105], [-4.786, 2.757, 8.148], [-1.593, 2.797, 9.95], [-7.99, 2.719, 9.977], [-3.169, -0.012, 10.031], [-11.054, 2.766, 10.074], [-9.576, 0.026, 10.134], [-4.806, 2.749, 10.134], [-0.096, 1.853, 10.739], [-7.954, -0.939, 10.647], [-3.164, 1.831, 10.679], [-9.53, 1.894, 10.837], [-6.396, 1.823, 10.878], [-1.609, 4.581, 10.896], [-4.727, -0.916, 10.76], [-6.349, -0.019, 10.082], [-1.912, 1.924, 12.954], [-7.921, 3.322, 13.036], [-6.972, 0.612, 13.472], [-1.247, 4.732, 13.525], [-4.35, 4.731, 13.564], [-9.82, 0.688, 13.741], [-4.987, 2.174, 14.861], [-10.546, -1.91, 15.105], [-2.485, 0.714, 15.551], [-8.024, 2.135, 15.638], [-7.208, -0.624, 16.054], [-1.648, 3.484, 16.038], [-10.147, 0.814, 17.337], [-4.579, -0.589, 17.281], [-3.717, 2.198, 17.627], [-9.281, 3.591, 17.745], [-1.134, 0.711, 18.13], [-6.733, 2.097, 18.199], [-1.882, 3.716, 19.402], [-7.475, -0.402, 19.511], [-4.908, 3.618, 19.899], [-10.468, -0.506, 19.904], [-4.073, 0.866, 20.254], [-9.602, 2.253, 20.407]]}}, {"contact_face": "(110)", "contact_strains_percent": [1.0, -4.8], "area_angstrom2": 26.4, "formula": "Ga24N26Sb11Ti8", "electron_barrier_eV": 0.08, "hole_barrier_eV": 3.08, "interface_energy_J_per_m2": 0.79, "rough_electron_barrier_at_the_opposite_face_eV": 1.83, "k_mesh": [6, 6, 1], "largest_force_eV_per_angstrom": 0.078, "relaxation_settled": true, "thickest_mixed_layer_angstrom": 0.1, "contact_atoms": 19, "contact_atoms_over_3.6_angstrom_from_the_semiconductors": 13, "structure_from_the_learned_potential": {"lattice_angstrom": [[0.0, 5.523, 0.0], [-4.783, -2.761, 0.0], [1.314, 0.299, 37.001]], "species": ["Sb", "Ti", "Sb", "Sb", "N", "N", "N", "Ga", "Ga", "Ga", "N", "N", "N", "Ga", "Ga", "Ga", "N", "N", "N", "Ga", "Ga", "Ga", "N", "N", "N", "Ga", "Ga", "Ga", "N", "N", "N", "Ga", "Ga", "Ga", "N", "N", "N", "Ga", "Ga", "Ga", "N", "N", "N", "Ga", "Ga", "Ga", "Ga", "N", "N", "N", "Ga", "Ga", "Ti", "N", "N", "Ti", "Ti", "Sb", "Sb", "Sb", "Sb", "Ti", "Ti", "Sb", "Sb", "Sb", "Sb", "Ti", "Ti"], "cartesian_positions_angstrom": [[-1.274, -0.216, -15.187], [-4.61, 2.417, -12.78], [-1.878, 3.041, -12.679], [-4.098, -0.362, -13.643], [0.01, -0.021, -10.846], [-3.176, 0.006, -10.629], [-1.594, 2.762, -10.6], [-3.189, 1.785, -10.025], [-1.618, 4.648, -10.034], [-4.725, -0.915, -10.093], [-3.197, 1.858, -8.085], [-1.571, 4.607, -8.089], [-0.005, 1.822, -8.121], [-1.585, 2.761, -7.468], [-3.191, -0.004, -7.477], [-4.781, 2.77, -7.438], [-3.189, -0.001, -5.517], [0.001, 0.003, -5.496], [-1.591, 2.76, -5.513], [0.002, 1.845, -4.867], [-1.595, -0.921, -4.871], [-3.185, 1.84, -4.871], [0.0, 1.841, -2.917], [-1.594, -0.92, -2.917], [-3.188, 1.841, -2.917], [-3.188, 0.0, -2.277], [0.0, 0.0, -2.277], [-1.594, 2.761, -2.277], [-3.188, 0.0, -0.32], [0.0, 0.0, -0.32], [-1.594, 2.761, -0.32], [0.0, 1.841, 0.32], [-1.594, -0.92, 0.32], [-3.188, 1.841, 0.32], [0.0, 1.841, 2.277], [-1.594, -0.92, 2.277], [-3.188, 1.841, 2.277], [-3.188, 0.0, 2.917], [0.0, 0.0, 2.917], [-1.594, 2.761, 2.917], [-3.202, -0.01, 4.894], [-0.003, 0.018, 4.88], [-1.585, 2.751, 4.894], [-0.002, 1.836, 5.555], [-1.586, -0.918, 5.465], [-3.201, 1.844, 5.464], [-0.003, -0.164, 8.284], [-3.21, 1.838, 7.41], [-1.578, -0.924, 7.41], [-0.001, 1.888, 7.602], [-1.703, 2.809, 8.025], [-3.084, 0.049, 8.027], [-0.001, 1.784, 9.873], [-1.643, 2.703, 10.016], [-3.142, -0.058, 10.019], [-2.27, 4.058, 11.275], [-2.514, 1.298, 11.276], [-0.001, 0.062, 12.029], [-3.316, 0.003, 13.691], [-1.467, 2.764, 13.692], [-0.001, 0.015, 15.132], [-2.395, -1.356, 16.072], [-2.389, 1.405, 16.07], [-0.003, 2.794, 17.019], [-3.325, 2.784, 18.467], [-1.456, 0.041, 18.466], [-0.019, 2.795, 20.125], [-2.387, 1.395, 20.879], [-2.384, -1.34, 20.807]]}, "structure_relaxed_in_r2scan": {"lattice_angstrom": [[0.0, 5.523, 0.0], [-4.783, -2.761, 0.0], [1.256, 0.368, 37.029]], "species": ["Sb", "Ti", "Sb", "Sb", "N", "N", "N", "Ga", "Ga", "Ga", "N", "N", "N", "Ga", "Ga", "Ga", "N", "N", "N", "Ga", "Ga", "Ga", "N", "N", "N", "Ga", "Ga", "Ga", "N", "N", "N", "Ga", "Ga", "Ga", "N", "N", "N", "Ga", "Ga", "Ga", "N", "N", "N", "Ga", "Ga", "Ga", "Ga", "N", "N", "N", "Ga", "Ga", "Ti", "N", "N", "Ti", "Ti", "Sb", "Sb", "Sb", "Sb", "Ti", "Ti", "Sb", "Sb", "Sb", "Sb", "Ti", "Ti"], "cartesian_positions_angstrom": [[-1.192, -0.243, -15.219], [-4.6, 2.448, -12.769], [-1.845, 3.043, -12.677], [-4.072, -0.364, -13.723], [-0.002, -0.017, -10.834], [-3.19, 0.003, -10.61], [-1.6, 2.757, -10.589], [-3.201, 1.787, -10.035], [-1.624, 4.649, -10.043], [-4.739, -0.919, -10.086], [-3.203, 1.857, -8.076], [-1.578, 4.607, -8.079], [-0.011, 1.821, -8.101], [-1.592, 2.76, -7.473], [-3.196, -0.003, -7.487], [-4.786, 2.766, -7.438], [-3.191, -0.001, -5.513], [-0.002, 0.001, -5.485], [-1.594, 2.761, -5.505], [-0.0, 1.844, -4.877], [-1.599, -0.921, -4.879], [-3.187, 1.838, -4.88], [0.0, 1.841, -2.917], [-1.594, -0.92, -2.917], [-3.188, 1.841, -2.917], [-3.188, 0.0, -2.277], [0.0, 0.0, -2.277], [-1.594, 2.761, -2.277], [-3.188, 0.0, -0.32], [0.0, 0.0, -0.32], [-1.594, 2.761, -0.32], [0.0, 1.841, 0.32], [-1.594, -0.92, 0.32], [-3.188, 1.841, 0.32], [0.0, 1.841, 2.277], [-1.594, -0.92, 2.277], [-3.188, 1.841, 2.277], [-3.188, 0.0, 2.917], [0.0, 0.0, 2.917], [-1.594, 2.761, 2.917], [-3.199, -0.006, 4.881], [0.001, 0.023, 4.876], [-1.581, 2.755, 4.881], [0.001, 1.843, 5.57], [-1.584, -0.916, 5.475], [-3.196, 1.846, 5.475], [0.002, -0.137, 8.265], [-3.195, 1.85, 7.406], [-1.583, -0.911, 7.406], [0.002, 1.914, 7.592], [-1.699, 2.828, 8.055], [-3.079, 0.066, 8.053], [0.004, 1.776, 9.872], [-1.672, 2.669, 10.011], [-3.104, -0.094, 10.008], [-2.312, 4.021, 11.265], [-2.467, 1.258, 11.256], [0.001, -0.03, 11.968], [-3.317, -0.028, 13.691], [-1.451, 2.699, 13.683], [0.01, -0.045, 15.066], [-2.399, -1.383, 16.026], [-2.368, 1.38, 16.046], [0.011, 2.792, 16.997], [-3.318, 2.798, 18.442], [-1.44, 0.032, 18.448], [-0.016, 2.803, 20.068], [-2.403, 1.405, 20.821], [-2.38, -1.308, 20.771]]}}], "notes_on_the_results": {"notes": ["at electron barriers under 0.29 eV the Fermi level is inside r²SCAN's own conduction band, whose electrons may hold the barrier up", "the search could add or remove atoms at the chemical potentials given, as if from a reservoir, and the interface energy includes what that gained; had the two crystals been their only source, with pure elements left over, the same cells would give 1.65 J/m², or less if those elements reacted in turn"]}, "run_times": ["structure search with the learned potential PET-MAD, 4 runs (69 to 163 atoms): 424 to 757 s each on 16 vCPUs (AMD EPYC).", "r²SCAN relaxation in our DFT code, 3 runs (69 to 163 atoms): 118 to 632 s each on 16 vCPUs (AMD EPYC, Intel Xeon).", "r²SCAN single point in our DFT code (143 atoms): 900 s on 16 vCPUs (AMD EPYC).", "r²SCAN single point in our DFT code, 2 runs (69 to 163 atoms): 91 to 170 s each on 16 vCPUs (AMD EPYC)."]}